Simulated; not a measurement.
{"formula": "CuInVO5", "space_group": "P2_1/c", "property": "relaxed structure and formation energy", "method": {"name": "r²SCAN+U (U = 3 eV on Cu and 1 eV on V)", "program": "dft", "known_error": "On oxides, oxysalts and halides of mono- and divalent Cu in our tests, each left out of the fit of its elements' energies, it missed measured formation enthalpies by 0.02 eV per atom on average. Its competing phases and elements may have used any of our builds. Put on one zero, their energies agreed within 0.13 meV per atom in nine of ten, but about one magnetic run in fifty ended in another state."}, "notes": ["A learned potential took the relaxation's first steps, and DFT finished it. No distortion of lower symmetry was looked for, except any that an order of spins or orbitals brings, so the crystal may be unstable against one.", "The hull is built from a list of measured and predicted phases of these elements, in the same method. Most of those were relaxed by a learned potential and then loosely by DFT, which in a few left the potential's cell as it was.", "The energies of the metals with a U, and of O₂, F₂ and Cl₂, each have a shift that is fitted to measured formation enthalpies.", "A label such as Cu1 counts that element's sites, in the structure's order.", "The formation energy is relative to Cu's fitted energy, tetragonal In, V's fitted energy and O₂'s fitted energy.", "Our list of phases has no other structure of this formula, so none was compared.", "In our tests on ten oxides and oxychlorides of divalent Cu, the gap in r²SCAN with a U missed measured ones by 0.4 eV on average, and was from 1.0 too narrow to 0.4 too wide.", "r²SCAN+U can choose the wrong magnetic order, or give one to a crystal that really has none."], "caution": "Some of these results are doubtful; see the notes after them.", "values": {"formation_energy_eV_per_atom": -1.86, "energy_above_hull_meV_per_atom": 1, "band_gap_eV": 2.05, "gap_is_direct": true, "least_direct_gap_eV": 2.05, "density_g_per_cm3": 5.17, "volume_Å3_per_atom": 12.43, "magnetic_order": "antiferromagnetic", "kind_of_order_is_decided_in_this_method": true, "net_moment_μB_per_formula_unit": 0.0, "dimensions_of_bonding": 3, "is_polar": false, "nearest_neighbours_Å": {"V–O": 1.65, "Cu–O": 1.93, "In–O": 2.12}, "neighbours": {"Cu1": "6 O (5 at 1.93 to 2.15 and 1 at 2.48 Å) [CuO₆ octahedron, uneven bonds, angles 76 to 111°]", "Cu2": "6 O (4 at 1.96 to 1.99 and 2 at 2.35 to 2.53 Å) [CuO₆ octahedron, uneven bonds, angles 78 to 99°]", "In1 and In2": "6 O at 2.12 to 2.22 Å [InO₆ octahedron, angles 76 to 111°]", "V1 and V2": "4 O at 1.65 to 1.76 Å [VO₄ tetrahedron, angles 106 to 113°]", "O1": "1 V at 1.65 Å and 2 Cu at 2.10 and 2.35 Å", "O2, O3, O5 and O6": "1 V at 1.73 to 1.76 Å, 1 Cu at 1.96 to 2.15 Å and 1 In at 2.12 to 2.20 Å", "O4": "1 V at 1.69 Å and 2 Cu at 1.93 and 2.48 Å", "O7": "2 Cu at 1.95 and 1.97 Å and 2 In at 2.15 Å", "O8": "1 Cu at 1.99 Å and 3 In (1 at 2.15, 1 at 2.16 and 1 at 2.20 Å)", "O9": "1 V at 1.68 Å, 1 In at 2.14 Å (V–O–In 134°) and 1 Cu at 2.53 Å", "O10": "1 V at 1.76 Å and 2 In at 2.19 and 2.22 Å"}, "shortest_distances_of_other_pairs_Å": {"Cu–In": 3.06, "Cu–Cu": 3.13, "In–In": 3.26, "Cu–V": 3.3, "In–V": 3.48, "V–V": 3.69}, "lowest_mixture_of_other_formulas": [{"formula": "InVO4", "space_group": "Cmcm", "share_of_atoms": 0.75, "formation_energy_eV_per_atom": -2.21, "structure_is_from": "the Materials Project"}, {"formula": "CuO", "space_group": "C2/c", "share_of_atoms": 0.25, "formation_energy_eV_per_atom": -0.813, "structure_is_from": "the Materials Project"}], "energy_above_that_mixture_meV_per_atom": 1}, "structure": {"cell": {"a": 8.784, "b": 6.17, "c": 15.304, "beta": 106.5}, "sites": [["Cu", "4e", 0.0672, 0.1445, 0.4337], ["Cu", "4e", 0.2865, 0.1129, 0.8364], ["In", "4e", 0.2972, 0.612, 0.8486], ["In", "4e", 0.3755, 0.1204, 0.0451], ["V", "4e", 0.0696, 0.1488, 0.1479], ["V", "4e", 0.3232, 0.6251, 0.1461], ["O", "4e", 0.0281, 0.0788, 0.8504], ["O", "4e", 0.0558, 0.6321, 0.8565], ["O", "4e", 0.1389, 0.1531, 0.0528], ["O", "4e", 0.1497, 0.6146, 0.0628], ["O", "4e", 0.2312, 0.1495, 0.2473], ["O", "4e", 0.2803, 0.6246, 0.2506], ["O", "4e", 0.2862, 0.1678, 0.43], ["O", "4e", 0.3715, 0.6055, 0.4335], ["O", "4e", 0.4179, 0.6409, 0.6407], ["O", "4e", 0.4467, 0.0903, 0.634]], "relaxed_in": "r²SCAN+U (U = 3 eV on Cu and 1 eV on V)", "before_relaxation": {"source": "a calculated one from the Materials Project", "space_group": "P2_1/c", "cell": {"a": 8.923, "b": 6.245, "c": 15.489, "beta": 106.69}, "sites": [["Cu", "4e", 0.0687, 0.1429, 0.4357], ["Cu", "4e", 0.2889, 0.1113, 0.836], ["In", "4e", 0.2971, 0.6105, 0.8482], ["In", "4e", 0.3759, 0.1218, 0.0455], ["V", "4e", 0.07, 0.153, 0.1476], ["V", "4e", 0.3229, 0.6277, 0.1458], ["O", "4e", 0.028, 0.0751, 0.8492], ["O", "4e", 0.0558, 0.623, 0.8568], ["O", "4e", 0.1384, 0.1559, 0.0501], ["O", "4e", 0.1487, 0.6172, 0.0614], ["O", "4e", 0.2359, 0.1532, 0.2476], ["O", "4e", 0.2796, 0.6278, 0.2515], ["O", "4e", 0.2881, 0.1697, 0.4294], ["O", "4e", 0.371, 0.606, 0.4336], ["O", "4e", 0.4197, 0.6363, 0.6411], ["O", "4e", 0.4476, 0.0908, 0.634]]}}, "notes_on_the_results": {"notes": ["Through its 6 O, Cu1 shares edges with 2 Cu and 2 In, and corners with 5 V. Through its 6 O, Cu2 shares edges with 1 Cu and 4 In, and corners with 4 V. Through its 6 O, In1 shares edges with 3 Cu and 1 In, and corners with 2 In (In–O–In 154 to 156°) and 4 V. Through its 6 O, In2 shares edges with 3 Cu and 2 In, and corners with 2 In (In–O–In 154 to 156°) and 3 V. Through its 4 O, V1 shares corners with 5 Cu and 3 In. Through its 4 O, V2 shares corners with 4 Cu and 4 In.", "The relaxed crystal is itself among the listed phases, one from the Materials Project, and the Materials Project or the COD lists a sample in its space group.", "Occupations of the d shells' natural orbitals, out of 1 for each spin, with U = 3 eV on Cu and 1 eV on V: Cu1, majority 1.00 × 2, 0.99 × 2, 0.98 and minority 1.00, 0.99 × 3, 0.30; Cu2, majority 1.00 × 3, 0.99 × 2 and minority 1.00 × 2, 0.99, 0.98, 0.33; V1, 0.36, 0.34, 0.33, 0.29, 0.28 in both spins; V2, 0.35 × 2, 0.33, 0.30, 0.29 in both spins.", "The electrons with a U may settle in several states, and this is the lowest that a search found in this cell.", "The band gap is direct, at Γ. The valence bands are as high at the zone-boundary point k = (0.5, 0, 0), to within 0.01 eV. Here k is in the reciprocal axes of the conventional cell."]}, "run_times": {"relaxation_and_ground_state": ["The learned potential PET-OMat, first guess at the structure, which DFT may not use (64 atoms): 11 s on 4 vCPUs (AMD EPYC).", "r²SCAN+U single point, 64 runs: from 14 s (64 atoms, 12 k-points, light settings) to 2.1 min (64 atoms, 48 k-points, spin-polarised) on 16 vCPUs (AMD EPYC), summing to 47 min.", "r²SCAN+U search for the lowest filling of the orbitals, 2 runs (64 atoms, 4 k-points, spin-polarised, light settings): 44 s to 3.1 min each on 16 vCPUs (AMD EPYC).", "r²SCAN+U relaxation (64 atoms, 12 k-points, spin-polarised, 7 steps): 61 s on 16 vCPUs (AMD EPYC).", "r²SCAN+U single point with band energies, 2 runs (64 atoms, 48 k-points, spin-polarised): 3.6 min (bands at 37 k-points) and 4.0 min (bands at 43 k-points) on 16 vCPUs (AMD EPYC).", "Together these used 16 vCPU-hours."]}}